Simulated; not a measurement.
{"formula": "La2PdRhO6", "space_group": "C2/m", "property": "refractive index and optical absorption", "method": {"name": "r²SCAN by independent particles, moved to HSE06's gap, without excitons, local fields, phonons or spin–orbit coupling", "program": "dft", "known_error": "We have no test on magnets, and in our tests on 54 other crystals with direct gaps over 1.2 eV, it missed the refractive index measured below the gap by 3% on average."}, "notes": ["The onsets share the error of HSE06's gap. In our one test on a magnet of a 4d or 5d metal HSE06's gap was about 2 eV wider than the measured one, and in 44 magnetic insulators of 3d metals it missed by 0.7 eV on average.", "The remaining notes are on the crystal's structure and ground state.", "r²SCAN can choose the wrong magnetic order, or give one to a crystal that really has none."], "caution": "Some of these results are doubtful; see the notes after them.", "structure": {"cell": {"a": 10.589, "b": 5.349, "c": 5.089, "beta": 112}, "sites": [["La", "4i", 0.2374, 0, 0.7219], ["Pd", "2a", 0, 0, 0], ["Rh", "2d", 0, 0.5, 0.5], ["O", "4i", 0.3023, 0, 0.2131], ["O", "8j", 0.0758, 0.2472, 0.317]], "relaxed_in": "r²SCAN", "starting_structure": "a calculated one from the Alexandria database"}, "values": {"refractive_index_at_long_wavelengths": 2.73, "electronic_permittivity": 7.43, "refractive_index_at_589_nm": 3.3, "refractive_index_at_589_nm_by_polarisation": {"along a": 2.67, "perpendicular to the ab plane": 3.39, "along b": 3.79}, "birefringence_at_long_wavelengths": 0.373, "birefringence_at_589_nm": 1.117, "abbe_number": null, "onset_of_direct_absorption_at_1_per_μm_eV": 1.81, "onset_above_band_gap_eV": 0.08, "onset_of_direct_absorption_at_10_per_μm_eV": 1.91, "direct_absorption_at_589_nm_per_μm": 19, "efficiency_of_an_ideal_solar_cell_0.5_μm_thick_by_direct_absorption_percent": 25.6}, "ground_state": {"method": "r²SCAN", "program": "dft", "energy_above_hull_meV_per_atom": 71, "magnetic_order": "antiferromagnetic"}, "notes_on_the_results": {"notes": ["Every transition is moved up by 1.25 eV, which makes the least direct gap 1.81 eV, as in HSE06. The band gap in HSE06 is 1.73 eV, and without phonons nothing is absorbed between the two.", "The transition across r²SCAN's least direct gap is weak: its Kane energy 2|p|²/m is 0.03 eV, as a mean over polarisations. No transition at that point up to 3.0 eV higher has a mean Kane energy of 1 eV.", "The polarisations' onsets lie close together: their spread, from where one reaches 1 per μm to where all do, is 0.01 eV.", "Up to 9 eV, the mean ε₂, smoothed by 0.1 eV, has 6 peaks, of which the lowest in energy and the most prominent are 6.3 at 2.2 eV, 5.1 at 3.7 eV, 6.3 at 4.8 eV and 5.6 at 6.8 eV.", "Light of 589 nm lies above the direct gap, so the index there is the real part of a complex one, which we haven't tested and which can change fast with the wavelength. The mean index doesn't rise from 656 nm to 486, where it is 3.48 and 2.75, so it has no Abbe number.", "Sunlight (AM1.5G) offers 21.6 mA/cm² above the band gap of 1.73 eV, of which a film 500 nm thick on a mirror, with no reflection at its front, absorbs 19.4 by direct transitions. With only the radiative loss of a perfect absorber with that gap, a film's efficiency would be 25.6%. That is as uncertain as the absorption near the edge.", "The shift exceeds the gap that it corrects, so the strength of the absorption near the edge is uncertain. Where that absorption is strong, the index is uncertain too, even at long wavelengths. In a magnet one shift for all transitions is crude, and those within an ion's own shell, which colour many such crystals, are missing. r²SCAN misplaces the f levels of La, so the transitions from or to them are unreliable.", "HSE06 can hold up moments and open a false gap in a compound of a 4d or 5d metal that is really a metal, as many ruthenates and molybdates are.", "The remaining notes are on the crystal's structure and ground state.", "Without a U, the gap in r²SCAN of a compound with moments on an open d shell can be several times too narrow.", "The ground state leaves out spin–orbit coupling, which is strong on Rh, and can change or remove the moments, and with them the order and any gap."]}, "run_times": {"this_property": ["HSE06 single point with band energies (20 atoms, 30 k-points, bands at 8 k-points, spin-polarised): 87 s on 16 vCPUs (AMD EPYC).", "r²SCAN single point with independent-particle optics (20 atoms, 375 k-points, 220 bands, k·p interpolation between the k-points, spin-polarised): 2.8 min on 16 vCPUs (AMD EPYC).", "r²SCAN single point with independent-particle optics (20 atoms, 375 k-points, 1 k-point for the optics, 94 empty bands, spin-polarised): 1.7 min on 16 vCPUs (Intel Xeon).", "Together these used 96 vCPU-minutes."]}}